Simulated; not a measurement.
{"step": "MoOCl4* + Si* → MoOCl3* + SiCl*", "face": "Mo(110)", "about": "Part of a network of reactions for the thermal atomic layer deposition of Mo on itself. The slab was cut from the crystal at rev-vdW-DF2's lattice (a = 3.149 Å), and is 6.7 Å thick, with its lowest 50% of atoms held. In rev-vdW-DF2's tests of this slab with Cl, CO and an adatom, a finer k-mesh than the energies' moved an energy of adsorption by up to 0.03 eV (1.5%), a wider cell (where the site was the same) by 0.02 eV (0.8%), and more held layers by 0.02 eV (0.9%), where the percentages are of those energies' mean size. ", "method": "Plane-wave PAW DFT in our DFT code. rev-vdW-DF2 made the structures and vibrations, from starts that learned potentials proposed, and r²SCAN+rVV10, optB88-vdW and RPBE are single points on those structures. optB88-vdW is close kin to rev-vdW-DF2, so their agreement shows little, and RPBE has no dispersion, so it binds large fragments too weakly. A star marks what is adsorbed. Each fragment is alone in its cell on a clean face, where a film that grows is crowded and rough. Energies are electronic, with no zero-point energy unless they say so. The slab is Mo64, with its lowest 32 atoms held, in a cell of 1.12 nm² by 25 Å, with a dipole correction. Its k-mesh is 2×2 shifted for structures and 3×3 for energies, which are extrapolated from a Gaussian smearing of 0.2 eV. Each energy had a search for lower electronic states. rev-vdW-DF2's also tested for a magnet, and the other methods have spin only where it found one. Reactants and products are each at their lowest found, and apart, from runs that aren't among those timed here. For a metal complex that any cycle doses, a whole silane, H2, O2, O3 and N2O, that is only among the forms in which it lands from the gas.", "search": "The learned potential PET-MAD began 36 scans and 80 guesses with the bonds half made, and refined the lowest.", "known_errors": ["Against 9 binding energies of H, O and small molecules on Ru, Rh and Ir, derived from measurements, the mean absolute error was 0.33 eV (29% of the mean size) in rev-vdW-DF2, 0.49 (43%) in r²SCAN+rVV10, 0.33 (29%) in optB88-vdW and 0.29 (25%) in RPBE. In rev-vdW-DF2, all of them were too strong. RPBE's error is mostly that of NH₃ and two alkanes, which it binds too weakly or not at all. In rev-vdW-DF2, 7 differences between them of over 0.2 eV (0.61 on average) were 25% off, and 100% had the right sign. So rev-vdW-DF2 missed our pass mark (0.2 eV and 25%, with differences under 50% off and 85% right in sign). Trends between faces are barely tested. No measured case had a halogen, a precursor or a large ligand, or was on Mo or a compound.", "In all 26 whole reactions that were checked against tabulated enthalpies (of metal halides, carbonyls and RuO₄), all four methods put the way from the gaseous precursor to the film too far uphill, by a mean 1.6 to 1.9 eV a molecule (47% to 57% of the mean size). Their spread doesn't show this error, and how it's shared among the steps is unknown.", "A random 162 steps were searched again on PET-MAD alone, about three times as hard and from another seed. In rev-vdW-DF2 its top was over 0.1 eV lower (about 14% of a typical barrier) in 24, and that much higher in 11. Only 10 of the lower ones were converged saddles that lead to the products, and those were at most 0.5 eV lower.", "As a test of the program alone, VASP made r²SCAN+rVV10 single points on the same structures for 1099 steps of smaller fragments without spin. Its barriers differed from our DFT code's by a mean 0.004 eV (0.6% of their mean size), and by at most 0.03."], "outcome": "Its barrier is unknown, which doesn't show that the step is slow. The search with the potential found no path from these reactants to these products.", "reaction_energy_eV": {"rev-vdW-DF2": -0.2, "r²SCAN+rVV10": -0.2, "optB88-vdW": -0.22, "RPBE": -0.4, "range": "0.20 eV, 78% of their mean size (0.02 eV without RPBE)", "signs": "agree"}, "run_times": ["a search for a fragment's poses with the learned potential PET-MAD (70 atoms): 375 s on 16 vCPUs (AMD EPYC).", "a search for a step's saddles with the learned potential PET-MAD (71 atoms): 1,507 s on 16 vCPUs (AMD EPYC)."]}